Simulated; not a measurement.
{"formula": "Na2LuMoO4(PO4)", "space_group": "Ibca", "property": "point defect", "of": {"defect": "Ho on Na's site"}, "method": {"name": "DD-RSH-CAM supercell at one k-point, with the atoms held where r²SCAN left them after a search in PBEsol, and corrected for its size, with the 4f electrons of Ho held in the core, as many as Ho³⁺ has", "program": "VASP 6.6.1, with our DFT code for the band gap and the permittivities, and pydefect 0.10.1 for the correction", "known_error": "This sort of defect wasn't checked systematically, but donors' levels deeper than 0.1 eV were 0.4 eV from measured ones on average, and anion vacancies' 0.2 eV; any level at which the 4f shell of Ho gains or loses an electron is missing, and so is any charge that needs one."}, "notes": ["Charges from +2 to −2 were calculated, in a supercell of 104 atoms whose images lie 11.3 Å apart. There, at one mean-value k-point, away from Γ, VASP relaxed 24 defect structures with PBEsol, and then, with r²SCAN, the best at each charge that the defect held. A relaxation stops, often at its first step in the second functional, once it is predicted to gain under 4 meV more in the first or 8 meV in the second, and that gain is counted. One that runs out of steps may have up to 50 meV left. The size correction (after Kumagai and Oba) uses a static permittivity of 6 to 26 by axis.", "The 4f electrons of Ho are held in the core, so any band edge, level or trapping that they would bring is left out.", "Each charge's spin was chosen at a k-point that splits degenerate levels, and in PBEsol unless another came close there, so a higher one may be the true one. Only the nearest neighbours are listed, so longer bonds may be left out.", "The remaining notes are on the crystal's structure and ground state.", "In a wide-gap oxide of Ti, V, Nb, Ta, Mo or W, the gap in r²SCAN is typically 0 to 15% below the measured edge of absorption, by our tests."], "caution": "Some of these results are doubtful; see the notes after them.", "values": {"host_band_gap_eV": 8.19, "stable_charges": null, "transition_levels": [{"charges": "+2/+1", "above_valence_band_eV": 5.54, "below_conduction_band_eV": 2.66}, {"charges": "+1/0", "above_valence_band_eV": 6.1, "below_conduction_band_eV": 2.09}, {"charges": "0/-1", "above_valence_band_eV": null, "below_conduction_band_eV": null}]}, "structure": {"cell": {"a": 6.772, "b": 11.962, "c": 17.936}, "sites": [["Na", "16f", 0.0077, 0.0588, 0.1536], ["Lu", "8d", 0.25, 0.3207, 0], ["Mo", "8e", 0, 0.25, 0.3239], ["P", "8d", 0.25, 0.0676, 0], ["O", "16f", 0.0387, 0.1296, 0.7701], ["O", "16f", 0.0728, 0.1482, 0.0069], ["O", "16f", 0.214, 0.2278, 0.3802], ["O", "16f", 0.2402, 0.009, 0.5684]], "relaxed_in": "r²SCAN", "starting_structure": "a calculated one from the Materials Project"}, "ground_state": {"method": "r²SCAN", "program": "our DFT code", "energy_above_hull_meV_per_atom": 19, "magnetic_order": "none"}, "notes_on_the_results": {"notes": ["VASP then ran DD-RSH-CAM on five of the defect's structures and on the perfect cell, with the atoms held. Those are the states that were stable in r²SCAN or might become so, and the hybrid hasn't tested any other charge. The valence-band top is the perfect cell's highest level, moved by r²SCAN's step from its k-point to the true top, and the gap of 8.2 eV is DD-RSH-CAM's by our DFT code. DD-RSH-CAM's share of exact exchange falls from 100% at short range to 36% at long range, which is the inverse of the crystal's electronic permittivity, and is half way between at 0.4 Å. Where a band edge is made of d levels whose shell isn't full, DD-RSH-CAM's gap can be far too wide: by 1 to 3 eV in the monoxides from MnO to NiO (Liu et al., 2020, J. Phys.: Condens. Matter 32, 015502). In our tests it is 0.7 eV too wide in TiO₂, whose shell is empty, and in LiCoO₂, whose cobalt has no moment, it is 6.5 eV where HSE06 gives 4.2.", "The study in r²SCAN has these doubts. At a charge of −2 the last electron lies on the host, is repelled by the defect, and is bound by less than the conduction-band bottom moves from r²SCAN to HSE06, so that charge isn't counted. At a charge of −1, but for the move of the conduction-band bottom to HSE06's, electrons are bound hardly more deeply than in the perfect crystal, if at all, and may lie on the host. So that charge isn't counted. Whether a charge more negative than 0 is stable isn't known, since that turns on an energy that this method can't give. The hybrid ran only on its structures, so a level beside a charge of −1 isn't settled here either.", "A charge of −2 isn't counted, since in r²SCAN the last carrier at −2 lies on the host, and is repelled by the defect.", "As the Fermi level rises through the gap, the defect's charge seems to go from +2 to +1, then 0, then −1, then −2. (+2/+1) lies 5.54 eV above the valence-band top and 2.66 eV below the conduction-band bottom. (+1/0) lies 6.10 eV above the valence-band top and 2.09 eV below the conduction-band bottom. (0/−1) isn't settled, and came out 6.37 eV above the valence-band top and 1.82 eV below the conduction-band bottom. (−1/−2) isn't settled, and came out 7.08 eV above the valence-band top and 1.11 eV below the conduction-band bottom.", "Counting from the valence-band top, the study from r²SCAN's energies, in HSE06's gap of 5.7 eV, has (+2/+1) at 4.28 eV; (+1/0) at 4.84 eV; (0/−1) at 5.01 eV; (−1/−2) at 5.41 eV. That puts (+2/+1) 1.43 eV, (+1/0) 0.87 eV, (0/−1) 0.70 eV and (−1/−2) 0.30 eV below HSE06's conduction-band bottom. Not all of that study's levels are settled.", "At a charge of +2, it has 7 O at 2.19 to 2.55 Å, where Na had 4 O at 2.28 to 2.66 Å, and lies 0.5 Å off the site, and 2 O atoms have moved 0.9 to 1.0 Å towards the defect's site. At a charge of +1, with one unpaired electron and 85% of the atoms' spin on one Mo, it has 8 O at 2.22 to 2.66 Å, where Na had 4 O at 2.28 to 2.66 Å, and lies 0.6 Å off the site, and 3 O atoms have moved 0.9 to 1.0 Å towards the defect's site. At a charge of 0, with two unpaired electrons and 86% of the atoms' spin on two Mo, it has 8 O at 2.22 to 2.68 Å, where Na had 5 O at 2.28 to 2.87 Å, and lies 0.6 Å off the site, and 3 O atoms have moved 0.9 to 1.0 Å towards the defect's site. At a charge of −1, with one unpaired electron and 86% of the atoms' spin on three Mo, it has 7 O at 2.19 to 2.56 Å, where Na had 4 O at 2.28 to 2.66 Å, and lies 0.5 Å off the site, and 3 O atoms have moved 0.8 Å towards the defect's site. At a charge of −2, with two unpaired electrons and 86% of the atoms' spin on two Mo, it has 7 O at 2.21 to 2.64 Å, where Na had 4 O at 2.28 to 2.66 Å, and lies 0.6 Å off the site, and 2 O atoms have moved 0.8 to 1.0 Å towards the defect's site.", "At a charge of −2, DD-RSH-CAM leaves a force of 1.5 eV/Å, net of any in the perfect cell, on an atom, so that state might gain up to some tenths of an eV by relaxing.", "In r²SCAN another spin lay about as low at a charge of −1. The hybrid wasn't run with that spin, so such a charge may be more stable than it seems here."]}, "run_times": {"this_property": ["Our DFT code, r²SCAN DFPT permittivity and Born charges with their ground state (52 atoms, 16 k-points, further k-points of its own for the field's response): 52 s on 16 vCPUs (Intel Xeon).", "Our DFT code, RPA@r²SCAN dielectric matrix at one q-point with its ground state (52 atoms, 3 k-points, 3,031 empty bands, 100 eV screening cutoff): 9.0 min on 16 vCPUs (Intel Xeon).", "Our DFT code, DD-RSH-CAM single point (52 atoms, 16 k-points): 3.3 min on 32 vCPUs (AMD EPYC).", "Our DFT code, DD-RSH-CAM's screened stand-in single point with band energies (52 atoms, 16 k-points, bands at 2 k-points): 3.8 min on 32 vCPUs (AMD EPYC).", "Our DFT code, r²SCAN single point (52 atoms, 16 k-points): 37 s on 4 vCPUs (Intel Xeon).", "Our DFT code, HSE06 single point with band energies (52 atoms, 16 k-points, bands at 2 k-points): 4.6 min on 32 vCPUs (Intel Xeon).", "Our DFT code, r²SCAN single point with band energies (52 atoms, 45 k-points, bands at 4 k-points): 22 s on 16 vCPUs (Intel Xeon).", "Our DFT code, r²SCAN DFPT Γ-point phonons, permittivity and Born charges with their ground state (52 atoms, 16 k-points, further k-points of its own for the field's response): 9.2 min on 16 vCPUs (Intel Xeon).", "pydefect, finite-size charge corrections, 27 runs: 2 to 5 s each on 4 vCPUs, summing to 73 s.", "Its runs, timed or not, include those on the perfect crystal, and the semilocal search for the defect's structures."]}}